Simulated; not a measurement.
{"formula": "Ta2MnPd9", "space_group": "P4/mmm", "property": "magnetocrystalline anisotropy and orbital moments", "method": {"name": "r²SCAN with spin–orbit coupling, in the projected form, by second variation, summed by tetrahedra", "program": "dft", "known_error": "On 20 ferromagnetic metals in our tests, given their measured structures and orders, it had the measured easy direction for 16 and the anisotropy constant within a factor of two for 10, but another order can reverse its sign. r²SCAN has no unique form for spins that can tilt. On 60 random magnets with small cells, in the DFT code but with smearing, older PAW data and coarser k-meshes, the spin–orbit part in its multicollinear form, which we trust less, differed from the projected form's by a median of 21%, and had the other sign for 6. In the projected form, second variation came within 10% of self-consistent runs for 56 of the 58 of those that had both."}, "notes": ["In the calculated order, spins are opposed in half of the Mn–Mn pairs at 3.93 Å and in all at 5.55 Å. The real crystal's pattern can be another.", "With so heavy an element, second variation can be a third off a self-consistent result.", "The anisotropy is for 0 K, and includes the dipolar energy. We haven't tested the orbital moments against measurements.", "The remaining notes are on the crystal's structure and ground state.", "r²SCAN can give a metal moments that are too large, or that the real one lacks, and can choose the wrong order."], "values": {"anisotropy_constant_MJ_per_m3": 0.073, "anisotropy_energy_meV_per_magnetic_atom": 0.082, "easy_axis": "c", "hard_axis": "b", "direction_is_clear_of_the_k_point_error": true, "orbital_moments_μB": {"spins along c": {"Mn": 0.017}, "spins along a": {"Mn": 0.014}}}, "structure": {"cell": {"a": 3.925, "c": 11.79}, "sites": [["Ta", "2g", 0, 0, 0.3254], ["Mn", "1a", 0, 0, 0], ["Pd", "1c", 0.5, 0.5, 0], ["Pd", "2e", 0, 0.5, 0.5], ["Pd", "2h", 0.5, 0.5, 0.3372], ["Pd", "4i", 0, 0.5, 0.1712]], "relaxed_in": "r²SCAN", "starting_structure": "a calculated one from the Alexandria database"}, "ground_state": {"method": "r²SCAN", "program": "dft", "energy_above_hull_meV_per_atom": 21, "magnetic_order": "antiferromagnetic"}, "notes_on_the_results": {"notes": ["Spin–orbit coupling is added to the collinear state by second variation. In r²SCAN the spin moments within atomic spheres are Mn ±4.33 μB.", "The easiest direction is c. Spins along a cost 0.082 meV per magnetic atom more, and along b, the hardest, 0.146. The barrier between the first two is K = 0.073 MJ/m³, to within about 0.004 from the k-points and how they are summed. The order has less symmetry than the crystal, and this is for the domain whose spins are reversed by the shortest step along b and kept by that along a.", "In meV per magnetic atom, the energy along a less that along c is made of +0.116 from spin–orbit coupling in second variation with smearing, −0.001 from removing the smearing and −0.033 from the dipolar fields between the atoms (without a sample's shape). Half the change in each element's spin–orbit energy is Ta +0.047, Mn +0.051, Pd +0.018. That splits what two elements cause together equally between them, and would add up to the first part if second order were exact.", "Orbital moments are means over a site's atoms, projected on orthogonalised (Löwdin) atomic orbitals, in second variation, and positive where parallel to the atom's spin.", "The dipolar part is summed over the spin density of the run without spin–orbit coupling. It leaves out each atom's field on itself, taking an atom to be all the points that lie nearest to it. With touching spheres as the atoms, it would be −0.032 meV per magnetic atom, in place of −0.033.", "In its projected form, r²SCAN sees the spin density only along the direction that is being tested, so a tilt of the spins away from that direction has no exchange field.", "The finest k-mesh has 1,200 points. The directions' energies are summed on it by tetrahedra, which have no smearing but converge more slowly with the k-mesh. The density, the spin and orbital moments and the elements' shares have a Gaussian smearing of 0.1 eV. The PAW data and the cutoff, of 528 eV, are the defaults of the DFT code."]}, "run_times": {"this_property": ["r²SCAN single point (24 atoms, 150 k-points, spin-polarised): 48 s on 16 vCPUs (Intel Xeon).", "NumPy and SciPy, dipolar sum over the spin density: 10 s on 16 vCPUs (Intel Xeon).", "r²SCAN single point with force-theorem magnetic anisotropy, continued from the converged state (24 atoms, 150 k-points, 1,200-point k-mesh for the non-self-consistent bands, spin-polarised): 9.3 min on 16 vCPUs (Intel Xeon).", "Together these used 2.7 vCPU-hours."]}}